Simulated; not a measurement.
{"formula": "Sr2Eu2Bi2O", "space_group": "I4/mmm", "property": "Bader charges", "method": {"name": "r²SCAN+rVV10, with Bader's analysis of the density", "program": "our DFT code", "known_error": "In our tests on over 100 crystals, our DFT code's and VASP's mean charges of an element differed by 0.01 e in the median, and by about 0.3 e at most, in perchlorates, where our DFT code's match a calculation with all the electrons."}, "notes": ["A Bader charge is not an oxidation state: in a salt it's usually smaller, and in an alloy it also counts how the atoms share the space.", "Our own script averages the atoms' charges, and gives any maximum of the density on a bond between two like atoms of a non-metal or metalloid to those atoms.", "Electrons between the atoms, as in an electride, count as an atom's unless the density has a maximum there.", "The values leave out spin–orbit coupling.", "The remaining notes are on the crystal's structure and ground state.", "r²SCAN can make the volume of a compound of divalent Eu 5% too small."], "caution": "The crystal's structure or ground state is in some doubt; see the notes after the results.", "values": {"mean_charges_e": {"Sr": 1.4, "Eu": 1.28, "Bi": -1.93, "O": -1.48}, "mean_basin_volumes_Å3": {"Sr": 21.9, "Eu": 20.6, "Bi": 54.9, "O": 15.6}}, "structure": {"cell": {"a": 4.928, "c": 17.328}, "sites": [["Sr", "4e", 0, 0, 0.1664], ["Eu", "4c", 0, 0.5, 0], ["Bi", "4e", 0, 0, 0.3632], ["O", "2a", 0, 0, 0]], "relaxed_in": "r²SCAN+rVV10", "starting_structure": "a calculated one, made by putting other elements into a structure from the Materials Project or the Crystallography Open Database and relaxing it with the learned potential PET-OMat"}, "ground_state": {"method": "r²SCAN+rVV10", "program": "our DFT code", "energy_above_hull_meV_per_atom": 0, "magnetic_order": "ferromagnetic", "kind_of_order_is_decided_in_this_method": false}, "notes_on_the_results": {"notes": ["The remaining notes are on the crystal's structure and ground state.", "The magnetic order is undecided, since the lowest states are too close to rank with confidence.", "r²SCAN puts europium's filled 4f states too high, which often closes a gap, and then makes its magnetic order unreliable. In that functional the crystal's electrons nearly fill whole bands, so the real one may well be a semiconductor.", "Spin–orbit coupling takes the ground state's density of states at the Fermi level from 0.07 to 0.20 per eV per atom.", "r²SCAN+rVV10 can choose the wrong magnetic order in a metal."]}, "run_times": {"this_property": ["Our DFT code, r²SCAN+rVV10 single point with Bader charges (7 atoms, 392 k-points, spin-polarised): 18 s on 16 vCPUs (Intel Xeon)."]}}